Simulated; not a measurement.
{"formula": "Re2Al", "space_group": "I4/mmm", "property": "Bader charges", "method": {"name": "r²SCAN, with Bader's analysis of the density", "program": "our DFT code", "known_error": "In our tests on over 100 crystals, our DFT code's and VASP's mean charges of an element differed by 0.01 e in the median, and by about 0.3 e at most, in perchlorates, where our DFT code's match a calculation with all the electrons."}, "notes": ["A Bader charge is not an oxidation state: in a salt it's usually smaller, and in an alloy it also counts how the atoms share the space.", "Our own script averages the atoms' charges, and gives any maximum of the density on a bond between two like atoms of a non-metal or metalloid to those atoms.", "Electrons between the atoms, as in an electride, count as an atom's unless the density has a maximum there.", "The values leave out spin–orbit coupling."], "structure": {"cell": {"a": 2.984, "c": 9.564}, "sites": [["Re", "4e", 0, 0, 0.3307], ["Al", "2a", 0, 0, 0]], "relaxed_in": "r²SCAN", "starting_structure": "a calculated one from the Materials Project"}, "values": {"mean_charges_e": {"Re": -1.04, "Al": 2.08}, "mean_basin_volumes_Å3": {"Re": 18.9, "Al": 4.9}}, "ground_state": {"method": "r²SCAN", "program": "our DFT code", "energy_above_hull_meV_per_atom": 0, "magnetic_order": "none"}, "run_times": {"this_property": ["Our DFT code, r²SCAN single point with Bader charges (3 atoms, 6,561 k-points): 13 s on 4 vCPUs (AMD EPYC)."]}}